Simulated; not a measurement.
{"formula": "Sn3TeSeS", "space_group": "P2_1/m", "property": "orbital make-up of the electronic states", "method": {"name": "r²SCAN+rVV10, with Löwdin's projections of the states", "program": "our DFT code", "known_error": "In our tests on 61 crystals, our DFT code and VASP agreed within 0.05 eV on a centre and 1 point on a share nine times in ten, but another choice of orbitals often changes a share by 10 to 60% of itself, and typically moves a centre by 0.1 eV, or by 0.3 for an early metal's d and 0.7 for a metal's p."}, "notes": ["Our DFT code projects the states on free atoms' orbitals, made orthogonal by Löwdin's method, and our own script averages over energy, so counts and shares are approximate.", "A shell's centre is the mean energy of the middle 80% of its filled states, over all its element's atoms, and its marks are the means around their 10% and 90% points. Its count includes its share of the bonds, so a formally empty shell has one too.", "Energies are from the valence-band top, and states are counted down to −17 eV. A shell may have gaps between its marks, so its centre is a mean and needn't be a level. Weight in a distant band can pull a mark far out, and the centre too.", "The shares of the highest filled and the lowest empty state are means over any states that are degenerate with them. Those within 0.3 eV can differ, since a flatter band nearby can outweigh that state.", "The rest of the states lies in shells that aren't named, such as most elements' outer s, or in no orbital, as between the atoms.", "These states are calculated without spin–orbit coupling, which would split Se 4p, Sn 5p and Te 5p."], "caution": "The crystal's structure or ground state is in some doubt; see the notes after the results.", "structure": {"cell": {"a": 8.571, "b": 4.185, "c": 9.903, "beta": 106.61}, "sites": [["Sn", "2e", 0.0357, 0.25, 0.2821], ["Sn", "2e", 0.2833, 0.25, 0.9641], ["Sn", "2e", 0.5888, 0.25, 0.4051], ["Te", "2e", 0.7488, 0.25, 0.7776], ["Se", "2e", 0.1882, 0.25, 0.5662], ["S", "2e", 0.5789, 0.25, 0.137]], "relaxed_in": "r²SCAN+rVV10", "starting_structure": "a calculated one from the Alexandria database"}, "values": {"filled_shells": {"Sn 5s": {"electrons_per_atom": 1.8, "centre_eV": -6.1, "lower_mark_eV": -9.5, "upper_mark_eV": -1.2}, "Sn 5p": {"electrons_per_atom": 1.9, "centre_eV": null, "lower_mark_eV": null, "upper_mark_eV": -1.3}, "Te 5s": {"electrons_per_atom": 1.8, "centre_eV": -11.03, "lower_mark_eV": -11.6, "upper_mark_eV": -7.1}, "Te 5p": {"electrons_per_atom": 4.4, "centre_eV": -2.38, "lower_mark_eV": -5.8, "upper_mark_eV": -0.8}, "Se 4p": {"electrons_per_atom": 4.5, "centre_eV": -3.07, "lower_mark_eV": -6.4, "upper_mark_eV": -1.2}, "S 3p": {"electrons_per_atom": 4.6, "centre_eV": -3.7, "lower_mark_eV": -7.4, "upper_mark_eV": -1.5}}, "shares_within_0.3_eV_of_the_valence_band_top_percent": {"Te 5p": 41, "Sn 5s": 20, "Se 4p": 16, "Sn 5p": 10, "S 3p": 10, "the rest": 2}, "shares_within_0.3_eV_of_the_conduction_band_bottom_percent": {"Sn 5p": 67, "Sn 5s": 7, "Te 5p": 7, "S 3p": 4, "Se 4p": 3, "Te 5s": 1, "the rest": 12}, "shares_of_the_highest_filled_state_percent": {"Se 4p": 31, "Sn 5s": 28, "Te 5p": 23, "S 3p": 8, "Sn 5p": 8, "the rest": 2}, "shares_of_the_lowest_empty_state_percent": {"Sn 5p": 71, "Sn 5s": 7, "Te 5p": 4, "S 3p": 2, "Se 4p": 2, "the rest": 13}}, "ground_state": {"method": "r²SCAN+rVV10", "program": "our DFT code", "energy_above_hull_meV_per_atom": 41, "magnetic_order": "none"}, "notes_on_the_results": {"notes": ["Part of Sn 5p lies far down, among the s bands, which pull its lower mark down to −11.7 eV, and can pull its centre too, which comes out at −4.00 eV, so neither is given as a value.", "The remaining notes are on the crystal's structure and ground state.", "In r²SCAN+rVV10, a gap as narrow as this crystal's is often half the real one, or less."]}, "run_times": {"this_property": ["Our DFT code, r²SCAN+rVV10 single point with density of states (12 atoms, 84 k-points, 546-point k-mesh for the density of states): 42 s on 16 vCPUs (AMD EPYC)."]}}